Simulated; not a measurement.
{"formula": "Ca2V2O7(O2)", "space_group": "C2/c", "property": "electronic permittivity and Born charges", "method": {"name": "HSE06 perturbation theory, with the ions held, on the structure from r²SCAN, in its magnetic order", "program": "dft", "known_error": "In our tests of HSE06 on 15 magnetic insulators, beside four in which it gave no value or didn't finish, the electronic permittivity was typically 6% from the measured one, and no crystal's mean error was much over 10%, except in two compounds of Eu, whose values were 20 and 51% too high."}, "notes": ["The indices and the reflectance, at normal incidence, hold well below the gap and above the vibrations, and the polarisability is by Clausius and Mossotti's relation. A single permittivity is a mean over directions, and the single index and the reflectance follow from the mean electronic permittivity. The principal indices are listed lowest first, and the birefringence is their spread.", "Tensors have x along a and y in the plane of a and b, and a Born tensor is that of the atom at its site's listed position, with a row for each direction of the field. An element's sites are numbered in the structure's order.", "The structure's stability wasn't tested in HSE06.", "The remaining notes are on the crystal's structure and ground state.", "Where the moments lie on non-metals, the gap in r²SCAN can be far narrower than a hybrid functional's.", "r²SCAN can choose the wrong magnetic order, or give one to a crystal that really has none."], "caution": "The crystal's structure or ground state is in some doubt; see the notes after the results.", "values": {"electronic_permittivity": 2.95, "refractive_index": 1.72, "principal_refractive_indices": [1.663, 1.692, 1.795], "birefringence": 0.132, "reflectance_below_the_gap": 0.07, "electronic_polarisability_Å3_per_formula_unit": 18.4, "electronic_permittivity_tensor": [[3.12, 0, 0.16], [0, 2.77, 0], [0.16, 0, 2.96]], "born_charges_e": [{"site": "Ca", "mean": 2.64, "tensor": [[2.5, 0.05, -0.05], [0, 2.75, -0.39], [0.02, -0.77, 2.68]]}, {"site": "V", "mean": 3.79, "tensor": [[4.63, -0.41, 0.52], [0.23, 2.99, 0.24], [0.47, -0.33, 3.75]]}, {"site": "O1", "mean": -2.31, "tensor": [[-4.69, 0, -2.16], [0, -0.64, 0], [-2.08, 0, -1.6]]}, {"site": "O2", "mean": -0.01, "tensor": [[-0.09, 0.01, -0.01], [-0.01, 0.02, 0], [-0.04, 0.02, 0.03]]}, {"site": "O3", "mean": -1.64, "tensor": [[-0.88, -0.02, 0.09], [-0.05, -1.13, 0.69], [0.16, 0.91, -2.9]]}, {"site": "O4", "mean": -1.72, "tensor": [[-1.9, 0.86, 0.68], [0.79, -1.91, -0.56], [0.54, -0.62, -1.35]]}, {"site": "O5", "mean": -1.91, "tensor": [[-1.93, 1.18, -0.15], [1.15, -2.39, 0.35], [-0.12, 0.16, -1.4]]}]}, "structure": {"cell": {"a": 15.507, "b": 6.539, "c": 8.465, "beta": 114.43}, "sites": [["Ca", "8f", 0.2262, 0.0899, 0.298], ["V", "8f", 0.1206, 0.3845, 0.8524], ["O", "4e", 0, 0.5373, 0.25], ["O", "8f", 0.0368, 0.0988, 0.314], ["O", "8f", 0.1459, 0.2813, 0.0459], ["O", "8f", 0.1484, 0.2214, 0.7256], ["O", "8f", 0.2002, 0.4194, 0.3922]], "relaxed_in": "r²SCAN", "starting_structure": "a calculated one from the Alexandria database"}, "ground_state": {"method": "r²SCAN", "program": "dft", "energy_above_hull_meV_per_atom": 33, "magnetic_order": "antiferromagnetic", "kind_of_order_is_decided_in_this_method": false}, "notes_on_the_results": {"notes": ["The remaining notes are on the crystal's structure and ground state.", "The magnetic order is undecided, since the lowest states are too close to rank with confidence.", "The gap depends on the order: in r²SCAN and on the same k-points, another state, with a net moment of 2.0 μB per formula unit, has a gap that is 0.05 eV narrower."]}, "run_times": {"this_property": ["HSE06 single point (26 atoms, 15 k-points, spin-polarised): 61 s on 16 vCPUs (AMD EPYC).", "HSE06 DFPT permittivity and Born charges with their ground state (26 atoms, 15 k-points, spin-polarised): 17 min on 32 vCPUs (AMD EPYC).", "Together these used 9.4 vCPU-hours."]}}